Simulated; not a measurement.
{"formula": "HfTi3P", "space_group": "Pnma", "property": "Bader charges", "method": {"name": "r²SCAN, with Bader's analysis of the density", "program": "our DFT code", "known_error": "In our tests on over 100 crystals, our DFT code's and VASP's mean charges of an element differed by 0.01 e in the median, and by about 0.3 e at most, in perchlorates, where our DFT code's match a calculation with all the electrons."}, "notes": ["Sites are numbered by element in the order of the structure's list, and are given only where an element's atoms differ by 0.05 e or more.", "A Bader charge is not an oxidation state: in a salt it's usually smaller, and in an alloy it also counts how the atoms share the space.", "Our own script averages the atoms' charges, and gives any maximum of the density on a bond between two like atoms of a non-metal or metalloid to those atoms.", "Electrons between the atoms, as in an electride, count as an atom's unless the density has a maximum there.", "The values leave out spin–orbit coupling.", "The remaining notes are on the crystal's structure and ground state.", "r²SCAN can give a metal moments that are too large, or that the real one lacks, and can choose the wrong order."], "caution": "The crystal's structure or ground state is in some doubt; see the notes after the results.", "structure": {"cell": {"a": 8.522, "b": 3.43, "c": 11.638}, "sites": [["Hf", "4c", 0.1692, 0.25, 0.0116], ["Ti", "4c", 0.0643, 0.25, 0.4181], ["Ti", "4c", 0.3398, 0.25, 0.2918], ["Ti", "4c", 0.411, 0.25, 0.7252], ["P", "4c", 0.1431, 0.25, 0.6299]], "relaxed_in": "r²SCAN", "starting_structure": "a calculated one from the Alexandria database"}, "values": {"mean_charges_e": {"Hf": 0.67, "Ti": 0.51, "P": -2.19}, "charges_of_unlike_sites_e": {"Ti1": 0.61, "Ti2": 0.41, "Ti3": 0.49}, "mean_basin_volumes_Å3": {"Hf": 20.2, "Ti": 14.6, "P": 21.1}}, "ground_state": {"method": "r²SCAN", "program": "our DFT code", "energy_above_hull_meV_per_atom": 70, "magnetic_order": "antiferromagnetic"}, "notes_on_the_results": {"notes": ["The remaining notes are on the crystal's structure and ground state.", "A non-collinear magnetic order, of which none was calculated, is likely to be lower."]}, "run_times": {"this_property": ["Our DFT code, r²SCAN single point with Bader charges (40 atoms, 144 k-points, spin-polarised): 7.0 min on 16 vCPUs (Intel Xeon)."]}}